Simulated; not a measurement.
{"formula": "LuSBr", "space_group": "Pmmn", "property": "band gap", "method": {"name": "HSE06, without phonons or spin–orbit coupling, but for the values that name the coupling", "program": "dft", "known_error": "In our tests on 150 semiconductors to which it gave 1 to 4 eV, HSE06 missed the measured gap by 0.3 eV on average, and was up to about 1 eV too narrow in ionic ones."}, "notes": ["In our tests on 16 gaps under 4 eV, HSE06 with the coupling was 0.2 eV narrower than measured on average, and it can be 1 eV narrower in an ionic crystal."], "caution": "The crystal's structure or ground state is in some doubt; see the notes after the results.", "structure": {"origin_choice": 2, "cell": {"a": 3.928, "b": 5.26, "c": 7.991}, "sites": [["Lu", "2a", 0.25, 0.25, 0.1355], ["S", "2b", 0.25, 0.75, 0.0922], ["Br", "2b", 0.25, 0.75, 0.6246]], "relaxed_in": "r²SCAN+rVV10", "starting_structure": "a calculated one from the Materials Project"}, "values": {"band_gap_eV": 3.8, "gap_type": "direct", "valence_top_at": "Γ", "conduction_bottom_at": "Γ", "least_direct_gap_eV": 3.8, "band_gap_with_spin_orbit_eV": 3.72}, "ground_state": {"method": "r²SCAN+rVV10", "program": "dft", "energy_above_hull_meV_per_atom": 0, "band_gap_eV": 3.11, "magnetic_order": "none"}, "notes_on_the_results": {"notes": ["The gap with spin–orbit coupling is HSE06's, less the 0.08 eV that the coupling takes from the gap in r²SCAN on this structure.", "The remaining notes are on the crystal's structure and ground state.", "Learned potentials relaxed some other structures of this formula and put them higher, and DFT didn't calculate them, so one may still be lower."]}, "run_times": {"this_property": ["HSE06 single point with band energies (6 atoms, 32 k-points, bands at 2 k-points): 11 s on 16 vCPUs (AMD EPYC).", "r²SCAN single point, 2 runs (6 atoms): 5 s (48 k-points) and 9 s (240 k-points) on 4 vCPUs (AMD EPYC).", "r²SCAN single point with band energies, 2 runs (6 atoms, 48 k-points): 5 s (bands at 19 k-points) and 10 s (bands at 87 k-points) on 4 vCPUs (AMD EPYC).", "r²SCAN+SOC single point with band energies (6 atoms, 48 k-points, with a search for the band edges over many further k-points): 8 s on 16 vCPUs (AMD EPYC).", "Together these used 7.0 vCPU-minutes.", "Of these, the runs added for a study of the band edges with spin–orbit coupling (methods run: r²SCAN, r²SCAN+SOC) used 4.1 vCPU-minutes.", "A calculation may also rest on runs that weren't added for it."]}}